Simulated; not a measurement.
{"formula": "RbScCr2O8", "space_group": "C2/m", "property": "elastic stiffness", "method": {"name": "r²SCAN, from the stresses under strains of about 1% with the atoms relaxed, at 0 K", "program": "dft", "known_error": "In our tests of r²SCAN on semiconductors and insulators without moments, the bulk modulus was typically 6% from the measured one (167 crystals), and the shear modulus 4%, mostly too high (57)."}, "notes": ["The constants are the independent ones, in Voigt's notation, with x along a and y in the plane of a and b.", "The first three moduli are a polycrystal's, as Hill's means of Reuss's and Voigt's bounds, and they give the sound speeds and the Debye temperature. The hydrostatic bulk modulus is a single crystal's, in the limit of zero pressure. The minimum conductivity is Cahill's estimate of what vibrations alone would carry in the same solid fully disordered, at high temperature, and isn't the crystal's.", "An elastically stable crystal can still have unstable vibrations.", "The remaining notes are on the crystal's structure and ground state.", "In a chromate or an alkali metal's vanadate, the gap in r²SCAN can be too wide, as four were by 15 to 23% in our tests."], "caution": "Some of these results are doubtful; see the notes after them.", "structure": {"cell": {"a": 9.052, "b": 5.607, "c": 8.099, "beta": 94.37}, "sites": [["Rb", "2a", 0, 0, 0], ["Sc", "2c", 0, 0, 0.5], ["Cr", "4i", 0.3697, 0, 0.7087], ["O", "4i", 0.225, 0, 0.5742], ["O", "4i", 0.3201, 0, 0.8938], ["O", "8j", 0.0299, 0.2576, 0.3187]], "relaxed_in": "r²SCAN", "starting_structure": "a calculated one from the Materials Cloud three-dimensional crystals database, as copied in the data set Massive Atomic Diversity"}, "values": {"bulk_modulus_GPa": 25.2, "shear_modulus_GPa": 14.4, "young_modulus_GPa": 36.4, "poisson_ratio": 0.26, "elastically_stable": true, "elastic_constants_GPa": {"C11": 30.1, "C12": 20.1, "C13": 9.9, "C22": 99.9, "C23": 23.5, "C33": 40.4, "C44": 15.4, "C55": 8.9, "C66": 19.0, "C15": -7.0, "C25": -3.5, "C35": -1.0, "C46": 0.2}, "density_g_per_cm3": 2.94, "hydrostatic_bulk_modulus_GPa": 19.5, "bulk_modulus_bounds_GPa": [19.5, 30.8], "shear_modulus_bounds_GPa": [12.4, 16.5], "universal_anisotropy_index": 2.2, "bulk_over_shear_modulus": 1.74, "young_moduli_along_x_y_z_GPa": [20.8, 78.8, 33.7], "linear_compressibilities_along_x_y_z_per_TPa": [34.3, 0.13, 17.0], "longitudinal_sound_speed_km_per_s": 3.89, "transverse_sound_speed_km_per_s": 2.22, "mean_sound_speed_km_per_s": 2.47, "debye_temperature_K": 285, "minimum_lattice_thermal_conductivity_W_per_m_K": 0.7}, "ground_state": {"method": "r²SCAN", "program": "dft", "energy_above_hull_meV_per_atom": 0, "magnetic_order": "none"}, "notes_on_the_results": {"notes": ["The crystal is so anisotropic that its polycrystal's bulk modulus, and what follows from that, is only a rough guide."]}, "run_times": {"this_property": ["r²SCAN relaxation in a fixed cell for the elastic constants, 9 runs (12 atoms, 96 k-points): from 8 s (2 steps) to 19 s (5 steps) on 16 vCPUs (AMD EPYC), summing to 2.2 min."]}}